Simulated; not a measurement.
{"step": "MoCl4* + Si* → MoCl3* + SiCl*", "face": "Mo₃Si(110)", "about": "Part of a network of reactions for the thermal atomic layer deposition of Mo3Si on itself. The slab was cut from the crystal at rev-vdW-DF2's lattice (a = 4.891 Å), and is 6.7 Å thick, with its lowest 44% of atoms held and Si outermost. In rev-vdW-DF2 it had the lowest surface energy of 15 endings of 5 low-index faces that aren't polar, each in its smallest cell, at chemical potentials midway between those of the film's equilibria with its two neighbouring solids. In rev-vdW-DF2's tests of this slab with Cl, CO and an adatom, a finer k-mesh than the energies' moved an energy of adsorption by up to 0.008 eV (0.5%), a wider cell (where the site was the same) by 0.005 eV (0.3%), and more held layers by 0.05 eV (3.1%), where the percentages are of those energies' mean size.", "method": "Plane-wave PAW DFT in our DFT code. rev-vdW-DF2 made the structures and vibrations, from starts that learned potentials proposed, and r²SCAN+rVV10, optB88-vdW and RPBE are single points on those structures. optB88-vdW is close kin to rev-vdW-DF2, so their agreement shows little, and RPBE has no dispersion, so it binds large fragments too weakly. A star marks what is adsorbed. Each fragment is alone in its cell on a clean face, where a film that grows is crowded and rough. Energies are electronic, with no zero-point energy unless they say so. The slab is Mo48Si24, with its lowest 32 atoms held, in a cell of 1.35 nm² by 22.5 Å, with a dipole correction. Its k-mesh is 2×2 shifted for structures and 3×3 shifted for energies, which are extrapolated from a Gaussian smearing of 0.2 eV. Each energy had a search for lower electronic states. rev-vdW-DF2's also tested for a magnet, and the other methods have spin only where it found one. Wavenumbers are with the slab held still, so by the reduced mass the stretch of a bond to one of its atoms is too low, by up to about half where that atom is much the lighter. Reactants and products are each at their lowest found, and apart, from runs that aren't among those timed here. For a metal complex that any cycle doses, a whole silane, H2, O2, O3 and N2O, that is only among the forms in which it lands from the gas. Atoms count as bonded within 1.22 times the sum of their covalent radii plus 0.1 Å, and hollows of different stacking aren't told apart.", "search": "The learned potential PET-MAD began 18 scans and 40 guesses with the bonds half made, and refined the lowest, which it also tried at 24 other places. Another learned potential climbed from 32 copies of the lowest tops. DFT tried 3 of the lowest paths, and a lower one may exist. Moves between sites and conformers are taken to be faster than the step. One calculator jumped between all these structures, which is the likely cause of any warning on its trajectory's energy.", "known_errors": ["Against 15 barriers of small molecules on Ru, Rh, Ir and NiAl, derived from measurements (three are those of functionals that match molecular beams, one of them RPBE), the mean absolute error was 0.41 eV (46% of the mean size) in rev-vdW-DF2, 0.50 (55%) in r²SCAN+rVV10, 0.35 (39%) in optB88-vdW and 0.16 (18%) in RPBE. On average rev-vdW-DF2 put the 7 from the gas 0.56 eV (77%) too low, the 5 splittings on the surface 0.29 eV (31%) too low and the 3 recombinations 0.28 eV (22%) too high. In rev-vdW-DF2, 29 differences between them of over 0.2 eV (0.87 on average) were 58% off, and 86% had the right sign. So rev-vdW-DF2 missed our pass mark (0.2 eV and 25%, with differences under 50% off and 85% right in sign). RPBE met it. Trends between faces are barely tested. No measured case had a halogen, a precursor or a large ligand, or was on Mo or a silicide.", "In all 26 whole reactions that were checked against tabulated enthalpies (of metal halides, carbonyls and RuO₄), all four methods put the way from the gaseous precursor to the film too far uphill, by a mean 1.6 to 1.9 eV a molecule (47% to 57% of the mean size). Their spread doesn't show this error, and how it's shared among the steps is unknown.", "A random 162 steps were searched again on PET-MAD alone, about three times as hard and from another seed. In rev-vdW-DF2 its top was over 0.1 eV lower (about 14% of a typical barrier) in 24, and that much higher in 11. Only 10 of the lower ones were converged saddles that lead to the products, and those were at most 0.5 eV lower.", "As a test of the program alone, VASP made r²SCAN+rVV10 single points on the same structures for 1099 steps of smaller fragments without spin. Its barriers differed from our DFT code's by a mean 0.004 eV (0.6% of their mean size), and by at most 0.03."], "outcome": "The top is a saddle that was converged on DFT's forces, with a negative curvature along its mode. DFT relaxations from its two sides gave the structures before and after it. Those could stop at 0.05 eV/Å, so either may be a shelf and no true minimum.", "top_above_the_reactants_eV": {"rev-vdW-DF2": 0.56, "r²SCAN+rVV10": 0.62, "optB88-vdW": 0.57, "RPBE": 0.41, "range": "0.21 eV, 39% of their mean size (0.06 eV without RPBE)"}, "reaction_energy_eV": {"rev-vdW-DF2": -0.32, "r²SCAN+rVV10": -0.39, "optB88-vdW": -0.33, "RPBE": -0.55, "range": "0.23 eV, 58% of their mean size (0.07 eV without RPBE)", "signs": "agree"}, "rates": {"about": "By transition-state theory, at kT/h over the highest in free energy of the top and the two sides, with no tunnelling, diffusion or count of equivalent paths. Where two fragments meet, a constant is per site, and is to be multiplied by both coverages. The adsorbate's atoms vibrate harmonically on a rigid slab, with imaginary modes and those under 50 cm⁻¹ raised to that, which understates the entropy of what is loosely bound.", "°C": [200, 300, 400], "forward": {"rev-vdW-DF2_zero_point_change_to_the_top_eV": -0.01, "rev-vdW-DF2_prefactor_over_the_top_at_300_°C_per_s": "7.7e+12", "log10_rate_constant_per_s": {"rev-vdW-DF2": [7.0, 8.1, 8.8], "r²SCAN+rVV10": [6.4, 7.6, 8.4], "optB88-vdW": [6.9, 8.0, 8.7], "RPBE": [8.6, 9.4, 9.9], "range": [2.2, 1.8, 1.5], "range_without_RPBE": [0.6, 0.5, 0.4]}}, "backward": {"rev-vdW-DF2_zero_point_change_to_the_top_eV": -0.01, "rev-vdW-DF2_prefactor_over_the_top_at_300_°C_per_s": "1.8e+12", "log10_rate_constant_per_s": {"rev-vdW-DF2": [3.0, 4.6, 5.8], "r²SCAN+rVV10": [1.6, 3.5, 4.8], "optB88-vdW": [2.8, 4.5, 5.6], "RPBE": [2.2, 3.9, 5.2], "range": [1.4, 1.1, 1.0], "range_without_RPBE": [1.4, 1.1, 1.0]}}}, "in_rev-vdW-DF2": {"apart": {"MoCl4*": "Mo to 3 Mo and 1 Si; Cl to 1 Si (×2); Cl to 1 Mo (×2)", "Si*": "Si to 3 Mo and 1 Si", "MoCl3*": "Mo to 4 Mo and 2 Si; Cl to 1 Mo (×2); Cl to 1 Si", "SiCl*": "Si to 2 Mo and 2 Si"}, "along_the_path": {"before": {"eV_against_the_top_on_the_structures_mesh": -0.31, "parting_Mo1–Cl3_Å": 2.32, "forming_Cl3–Si6_Å": 3.67, "bonded": "Mo to 2 Mo and 2 Si; Cl to 1 Mo (×2); Cl to 1 Si; Si to 3 Mo and 2 Si"}, "top": {"eV_against_the_top_on_the_structures_mesh": 0.0, "parting_Mo1–Cl3_Å": 3.43, "forming_Cl3–Si6_Å": 2.5, "bonded": "Mo to 2 Mo and 2 Si; Cl to 1 Mo (×2); Cl to 1 Si; Si to 3 Mo and 2 Si"}, "after": {"eV_against_the_top_on_the_structures_mesh": -0.18, "parting_Mo1–Cl3_Å": 5.05, "forming_Cl3–Si6_Å": 2.08, "bonded": "Mo to 2 Mo and 2 Si; Cl to 1 Mo (×2); Si to 3 Mo and 3 Si"}}, "at_the_top": {"bonds_to_the_slab_Å": {"Mo1–Si(s)": [2.45, 2.76], "Mo1–Mo(s)": [2.66, 2.66], "Cl2–Mo(s)": [2.54], "Cl3–Si(s)": [2.4], "Cl4–Mo(s)": [2.57], "Si6–Si(s)": [2.39, 2.79], "Si6–Mo(s)": [2.51, 2.79, 2.93]}, "own_bonds_Å": {"Mo1–Cl2": 2.42, "Mo1–Cl4": 2.39, "Mo1–Cl5": 2.33, "Cl3–Si6": 2.5}, "bader_charge_e": -1.11, "bader_charges_e": {"Mo1": 0.94, "Cl2": -0.52, "Cl3": -0.64, "Cl4": -0.52, "Cl5": -0.52, "Si6": 0.14}, "work_function_eV": {"clean": 4.7, "with_it": 5.5}, "d_band_centre_of_the_bonded_atoms_when_clean_eV": -0.33, "largest_move_of_a_slab_atom_Å": 0.17, "wavenumbers_cm-1": "41i 41 60 75 83 105 122 131 149 195 197 200 208 238 264 295 318 353", "structure_Å": "Mo1 0.00 0.00 1.68; Cl2 2.32 0.64 1.93; Cl3 0.35 3.36 2.29; Cl4 -2.36 -0.19 1.99; Cl5 0.23 -1.13 3.70; Si6 -1.25 4.74 0.95; Mo(s) -1.60 0.15 -0.44; Mo(s) 1.52 0.40 -0.47; Si(s) 0.04 -1.85 0.08; Si(s) -0.10 2.31 0.17; Mo(s) -2.06 5.92 -1.61; Mo(s) -0.05 4.50 -1.56; Mo(s) -2.50 3.21 -0.60; Si(s) -0.04 6.63 0.12"}}, "run_times": ["a search for a fragment's poses with the learned potential PET-MAD (77 atoms): 916 s on 16 vCPUs (AMD EPYC).", "a search for a step's saddles with the learned potential PET-MAD (78 atoms): 1,172 s on 16 vCPUs (AMD EPYC).", "rev-vdW-DF2 search for a saddle and its ends in our DFT code, with the learned potential PET-MAD choosing the steps (78 atoms): 1,130 s on 16 vCPUs (AMD EPYC).", "rev-vdW-DF2 relaxation of a slab in our DFT code (72 atoms): 31 s on 16 vCPUs (AMD EPYC).", "rev-vdW-DF2 single point on a slab in our DFT code, with a search for lower electronic states, 3 runs (72 to 78 atoms): 19 to 415 s each on 16 vCPUs (AMD EPYC).", "r²SCAN+rVV10 single point on a slab in our DFT code, with a search for lower electronic states, 2 runs (72 to 78 atoms): 95 to 199 s each on 16 vCPUs (AMD EPYC).", "optB88-vdW single point on a slab in our DFT code, with a search for lower electronic states, 2 runs (72 to 78 atoms): 30 to 77 s each on 16 vCPUs (AMD EPYC).", "RPBE single point on a slab in our DFT code, with a search for lower electronic states, 2 runs (72 to 78 atoms): 39 to 46 s each on 16 vCPUs (AMD EPYC).", "searches for saddles and their ends with a learned potential, and not DFT (78 atoms): 32 s on one shared H100.", "rev-vdW-DF2 force constants of an adsorbate by finite differences in our DFT code (78 atoms): 603 s on 16 vCPUs (AMD EPYC)."]}